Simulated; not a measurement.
{"formula": "KMgPO4", "space_group": "P2_1/c", "property": "orbital make-up of the electronic states", "method": {"name": "r²SCAN, with Löwdin's projections of the states", "program": "our DFT code", "known_error": "In our tests on 61 crystals, our DFT code and VASP agreed within 0.05 eV on a centre and 1 point on a share nine times in ten, but another choice of orbitals often changes a share by 10 to 60% of itself, and typically moves a centre by 0.1 eV, or by 0.3 for an early metal's d and 0.7 for a metal's p."}, "notes": ["Our DFT code projects the states on free atoms' orbitals, made orthogonal by Löwdin's method, and our own script averages over energy, so counts and shares are approximate.", "A shell's centre is the mean energy of the middle 80% of its filled states, over all its element's atoms, and its marks are the means around their 10% and 90% points. Its count includes its share of the bonds, so a formally empty shell has one too.", "What a shell has below the lowest energy that is counted, as in the 2s bands of N, O and F, is left out, so its count can be short.", "Energies are from the valence-band top, and states are counted down to −12 eV, or −17 for K 3p. A shell may have gaps between its marks, so its centre is a mean and needn't be a level. Weight in a distant band can pull a mark far out, and the centre too.", "The shares of the highest filled and the lowest empty state are means over any states that are degenerate with them. Those within 0.3 eV can differ, since a flatter band nearby can outweigh that state.", "The remaining notes are on the crystal's structure and ground state.", "The gap in r²SCAN is typically 20 to 30% too narrow, by our tests."], "caution": "Some of these results are doubtful; see the notes after them.", "values": {"filled_shells": {"K 3p": {"electrons_per_atom": 6.0, "centre_eV": -11.11, "lower_mark_eV": -11.3, "upper_mark_eV": -11.0}, "P 3p": {"electrons_per_atom": 1.0, "centre_eV": -4.53, "lower_mark_eV": -5.2, "upper_mark_eV": -2.5}, "O 2p": {"electrons_per_atom": 5.2, "centre_eV": -2.26, "lower_mark_eV": -5.5, "upper_mark_eV": -0.2}}, "shares_within_0.3_eV_of_the_valence_band_top_percent": {"O 2p": 98, "the rest": 2}, "shares_within_0.3_eV_of_the_conduction_band_bottom_percent": {"O 2p": 2, "the rest": 98}, "shares_of_the_highest_filled_state_percent": {"O 2p": 99, "the rest": 1}, "shares_of_the_lowest_empty_state_percent": {"the rest": 100}}, "structure": {"cell": {"a": 8.529, "b": 5.085, "c": 19.059, "beta": 91.8}, "sites": [["K", "4e", 0.0052, 0.2127, 0.0932], ["K", "4e", 0.4776, 0.7224, 0.3396], ["Mg", "4e", 0.1574, 0.225, 0.7672], ["Mg", "4e", 0.3177, 0.7248, 0.5288], ["P", "4e", 0.2041, 0.7039, 0.1873], ["P", "4e", 0.2968, 0.2463, 0.4353], ["O", "4e", 0.0484, 0.5925, 0.2173], ["O", "4e", 0.1971, 0.6618, 0.1074], ["O", "4e", 0.22, 0.174, 0.8647], ["O", "4e", 0.2187, 0.0999, 0.9948], ["O", "4e", 0.2251, 0.5025, 0.7032], ["O", "4e", 0.2786, 0.5517, 0.9472], ["O", "4e", 0.3294, 0.5348, 0.225], ["O", "4e", 0.4721, 0.1822, 0.9346]], "relaxed_in": "r²SCAN", "starting_structure": "a calculated one from the Materials Project"}, "ground_state": {"method": "r²SCAN", "program": "our DFT code", "energy_above_hull_meV_per_atom": 0, "magnetic_order": "none"}, "notes_on_the_results": {"notes": ["The highest energy at which K 3p holds most of the states is −10.93 eV, and the next band begins 3.30 eV above that.", "The rest of the states lies in shells that aren't named, such as most elements' outer s, or in no orbital, as between the atoms. At the conduction-band bottom it is so large that the named shells are a poor description. Most metals' empty p shells aren't projected on, so their neighbours' counts and shares take in part of that weight."]}, "run_times": {"this_property": ["Our DFT code, r²SCAN single point with density of states (56 atoms, 45 k-points, 231-point k-mesh for the density of states): 2.4 min on 16 vCPUs (AMD EPYC)."]}}